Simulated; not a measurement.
{"formula": "La5Y3Se8", "space_group": "R-3m", "property": "relaxed structure and formation energy", "method": {"name": "r²SCAN+rVV10", "program": "dft"}, "notes": ["A learned potential took the relaxation's first steps, and DFT finished it. No distortion of lower symmetry was looked for, except any that an order of spins or orbitals brings, so the crystal may be unstable against one.", "The hull is built from a list of measured and predicted phases of these elements, in the same method. Most of those were relaxed by a learned potential and then loosely by DFT, which in a few left the potential's cell as it was.", "In our tests the cohesive energies of 22 transition metals missed by 0.4 eV per atom on average, and a compound carries its elements' errors in proportion.", "The states at the Fermi level are averaged over about 0.1 eV.", "A label such as La1 counts that element's sites, in the structure's order.", "The formation energy is relative to double hcp La, hcp Y (ferromagnetic in r²SCAN+rVV10, unlike the real metal; the moments lower that metal by about 40 meV per Y atom) and trigonal Se.", "Our list of phases has no other structure of this formula, so none was compared."], "structure": {"cell": {"a": 8.382, "c": 20.805}, "sites": [["La", "3a", 0, 0, 0], ["La", "3b", 0, 0, 0.5], ["La", "9d", 0.5, 0, 0.5], ["Y", "9e", 0.5, 0, 0], ["Se", "6c", 0, 0, 0.2565], ["Se", "18h", 0.1621, 0.8379, 0.5879]], "relaxed_in": "r²SCAN+rVV10", "before_relaxation": {"source": "a calculated one from the Alexandria database", "space_group": "R-3m", "cell": {"a": 8.438, "c": 20.834}, "sites": [["La", "3a", 0, 0, 0], ["La", "3b", 0, 0, 0.5], ["La", "9d", 0.5, 0, 0.5], ["Y", "9e", 0.5, 0, 0], ["Se", "6c", 0, 0, 0.256], ["Se", "18h", 0.1625, 0.8375, 0.5876]]}}, "values": {"formation_energy_eV_per_atom": -2.184, "energy_above_hull_meV_per_atom": 8, "cohesive_energy_eV_per_atom": 5.67, "band_gap_eV": 0.0, "states_at_fermi_level_per_eV_per_atom": 0.53, "unenhanced_sommerfeld_coefficient_mJ_per_K2_per_mol_of_atoms": 1.25, "density_g_per_cm3": 6.27, "volume_Å3_per_atom": 26.37, "magnetic_order": "none", "dimensions_of_bonding": 3, "is_polar": false, "nearest_neighbours_Å": {"Y–Se": 2.9, "La–Se": 2.98}, "neighbours": {"La1": "6 Se at 2.98 Å [LaSe₆ octahedron]", "La2": "6 Se at 2.98 Å [LaSe₆ octahedron, angles 86 to 94°]", "La3": "6 Se at 3.06 Å [LaSe₆ octahedron, angles 87 to 93°]", "Y": "6 Se at 2.90 Å [YSe₆ octahedron]", "Se1": "3 Y at 2.90 Å and 3 La at 3.06 Å", "Se2": "2 Y at 2.90 Å and 4 La (2 at 2.98 and 2 at 3.06 Å)"}, "lowest_mixture_of_other_formulas": [{"formula": "LaYSe2", "space_group": "R-3m", "share_of_atoms": 0.75, "formation_energy_eV_per_atom": -2.164, "structure_is_by_analogy": true}, {"formula": "LaSe", "space_group": "Fm-3m", "share_of_atoms": 0.25, "formation_energy_eV_per_atom": -2.274, "structure_is_from": "the Materials Project"}], "energy_above_that_mixture_meV_per_atom": 8}, "notes_on_the_results": {"notes": ["Through their 6 Se, La1 and La2 each share edges with 6 La and 6 Y, and corners with 6 La (La–Se–La 176°). Through its 6 Se, La3 shares edges with 8 La and 4 Y, and corners with 6 Y. Through its 6 Se, Y shares edges with 8 La and 4 Y, and corners with 6 La.", "The relaxed crystal is itself among the listed phases, one from Alexandria.", "No lower state came from starting with parallel or opposed spins."], "on_the_method": {"known_error": "On compounds with a large volume per atom in our tests, it missed measured formation enthalpies by 0.06 eV per atom and volumes by 1.7% on average. Its competing phases and elements may have used any of our builds. Put on one zero, their energies agreed within 0.13 meV per atom in nine of ten, but about one magnetic run in fifty ended in another state."}}, "run_times": {"relaxation_and_ground_state": ["The learned potential PET-MAD, first guess at the structure, which DFT may not use (16 atoms): 14 s on 4 vCPUs (AMD EPYC).", "r²SCAN+rVV10 single point, 2 runs (16 atoms): 11 s (108 k-points, light settings) and 16 s (3×3×3 k-mesh, spin-polarised) on 4 vCPUs (AMD EPYC).", "r²SCAN+rVV10 single point, 9 runs (16 atoms): from 9 s to 17 s (both of those: 108 k-points, spin-polarised, light settings) on 16 vCPUs (AMD EPYC), summing to 1.7 min.", "r²SCAN+rVV10 relaxation, 2 runs (16 atoms, 4 steps): 12 s (98 k-points) and 20 s (6×6×6 k-mesh) on 16 vCPUs (AMD EPYC).", "r²SCAN+rVV10 single point with band energies (16 atoms, 5×5×5 k-mesh, bands at 65 k-points): 21 s on 16 vCPUs (AMD EPYC).", "Together these used 44 vCPU-minutes."]}}